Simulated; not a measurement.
{"formula": "WO3", "space_group": "P6_3/mcm", "property": "band gap under pressure", "method": {"name": "r²SCAN, from cells of slightly less and more volume with the shape and atoms relaxed, at 0 K", "program": "dft", "known_error": "In our tests of r²SCAN on nine mostly stiff crystals without moments, the gap's dE/d ln V was on average 1.0 eV from the measured one and its dE/dP 7 meV per GPa, though a soft crystal's error per GPa can be many times that."}, "notes": ["The slopes leave out spin–orbit coupling, which can change them.", "The remaining notes are on the crystal's structure and ground state.", "The gap in r²SCAN is typically 20 to 30% too narrow, by our tests."], "caution": "Some of these results are doubtful; see the notes after them.", "structure": {"cell": {"a": 7.453, "c": 7.498}, "sites": [["W", "6g", 0.464, 0, 0.25], ["O", "6f", 0.5, 0, 0], ["O", "12j", 0.2076, 0.7841, 0.25]], "relaxed_in": "r²SCAN", "starting_structure": "a calculated one from the Materials Project"}, "values": {"gap_slope_with_pressure_meV_per_GPa": null, "gap_slope_with_log_volume_eV": null, "least_direct_gap_slope_with_log_volume_eV": null, "hydrostatic_bulk_modulus_GPa": 140}, "measured": ["Measured on WO3 (P21/c): bulk modulus 27 GPa."], "ground_state": {"method": "r²SCAN", "program": "dft", "energy_above_hull_meV_per_atom": 15, "band_gap_eV": 1.53, "band_gap_with_spin_orbit_eV": 1.48, "magnetic_order": "none"}, "notes_on_the_results": {"notes": ["With 2% less and more volume (steps of 0.02 in ln V), and the shape and atoms relaxed, the pressure changes by +2.99 and −2.60 GPa, which is a bulk modulus of 140 GPa. Each 1% of volume changes a by 0.40% and c by 0.21%.", "The r²SCAN gap changes by −14 meV when squeezed and by +24 meV when stretched. Those make no single slope. The squeezed side alone gives a dE/d ln V of 0.72 eV and the stretched side 1.18, and neither counts as a result.", "The least direct gap changes by −14 meV when squeezed and by +24 meV when stretched. Those make no single slope. The squeezed side alone gives a dE/d ln V of 0.72 eV and the stretched side 1.18, and neither counts as a result.", "The remaining notes are on the crystal's structure and ground state.", "The crystal lies 15 meV per atom above another structure of this formula, a measured one (COD 2106293) in space group P-1."]}, "run_times": {"this_property": ["r²SCAN relaxation in a fixed cell, 7 runs (24 atoms, 5×5×5 k-mesh): from 10 s (3 steps) to 17 s (5 steps) on 16 vCPUs (AMD EPYC), summing to 90 s.", "r²SCAN single point with band energies, 3 runs (24 atoms, 3×3×3 k-mesh, bands at 18 k-points): 11 to 12 s each on 4 vCPUs (AMD EPYC), summing to 34 s.", "Together these used 26 vCPU-minutes."]}}